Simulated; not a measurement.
{"formula": "Sr2MnMoO6", "space_group": "P2_1/c", "property": "surface energy and band edges", "of": {"face": "(1 0 -1)", "termination": "O, with O at 0.36 Å and O at 1.15 Å beneath it as cut"}, "method": {"name": "r²SCAN+U (U = 1.7 eV on Mn and 2.7 eV on Mo) on a slab, with HSE06 for the band edges that are marked so", "program": "dft", "known_error": "Magnets with a gap are untested, and on ten faces of other crystals ionisation energies were on average 0.8 eV too low in r²SCAN and 0.4 eV off in HSE06, and up to 1.7 and 1.1 too low. No slab in those tests had a U."}, "notes": ["The slab was started in the crystal's magnetic order, and no other was tried at the face.", "The band edges are the crystal's own, and leave out the face's states in the gap.", "The moments are sizes, for each element's outermost atoms, however deep those lie. Each is within a sphere whose radius is about 0.4 of its atom's shortest bond, so a change in that bond at the face changes the value by that alone.", "The cut isn't flat, but goes round some atoms.", "With a U, the d or f electrons at a face may have several states, and no other was sought.", "The slab is bare and stoichiometric. A learned potential (PET-OMat) chose its cut and starting positions, from which r²SCAN+U relaxed it, with its middle held. A reconstruction may have been missed.", "The remaining notes are on the crystal's structure and ground state.", "In our tests on oxides of divalent Mn or Ni, the gap in r²SCAN with a U was mostly too narrow, by up to 1.8 eV.", "r²SCAN+U can choose the wrong magnetic order, or give one to a crystal that really has none."], "structure": {"cell": {"a": 5.662, "b": 5.676, "c": 9.788, "beta": 125.23}, "sites": [["Sr", "4e", 0.2543, 0.0281, 0.7495], ["Mn", "2a", 0, 0, 0], ["Mo", "2d", 0.5, 0, 0.5], ["O", "4e", 0.2011, 0.0128, 0.2642], ["O", "4e", 0.2655, 0.7047, 0.0321], ["O", "4e", 0.3317, 0.2317, 0.034]], "relaxed_in": "r²SCAN+U (U = 1.7 eV on Mn and 2.7 eV on Mo)", "starting_structure": "a measured one from the Crystallography Open Database", "slab": {"atoms": 120, "thickness_A": 17.0, "surface_cell": {"a": 5.68, "b": 15.99, "gamma": 90.0}}}, "values": {"surface_energy_J_per_m2": 1.0, "ionisation_energy_eV": 5.12, "electron_affinity_eV": 3.78, "ionisation_energy_hse06_eV": 5.7, "electron_affinity_hse06_eV": 3.56, "gap_at_face_eV": 1.01, "filled_surface_states_above_valence_top_eV": 0.33, "tensile_surface_stress_averaged_over_directions_N_per_m": 0.8, "outer_atoms_move_out_from_slab_middle_A": {"O": -0.15}, "moment_within_spheres_of_topmost_atoms_μB": {"Mn": 3.89}, "their_moment_within_spheres_in_the_crystal_μB": {"Mn": 4.16}}, "ground_state": {"method": "r²SCAN+U", "program": "dft", "energy_above_hull_meV_per_atom": 0, "magnetic_order": "antiferromagnetic"}, "notes_on_the_results": {"notes": ["The cut breaks 17.6 Sr–O (2.51 to 2.81 Å) and 8.8 Mn–O (2.15 to 2.16 Å) bonds per nm², besides 4.4 Sr–O (3.17 Å) contacts, for the two new faces together.", "Another cut of this face gives 1.17 J/m²."]}, "run_times": {"this_property": ["The learned potential PET-OMat, first guess at the structure, which DFT may not use (40 atoms): 12 s on 4 vCPUs (Intel Xeon).", "The learned potential PET-OMat, screening and relaxations of candidate slabs, 4 runs: from 78 s (at most 96 atoms, 1 face) to 9.6 min (at most 200 atoms, 9 faces) on 16 vCPUs, summing to 16 min.", "r²SCAN+U relaxation in a fixed cell, 8 runs (spin-polarised, cell with vacuum): from 2.2 min (80 atoms, 4 k-points, 7 steps) to 7.0 min (120 atoms, 6 k-points, 9 steps) on 16 vCPUs (AMD EPYC), summing to 32 min.", "r²SCAN+U single point, 17 runs (spin-polarised): from 21 s (40 atoms, 45 k-points) to 8.3 min (120 atoms, 15 k-points, cell with vacuum) on 16 vCPUs (AMD EPYC), summing to 40 min.", "r²SCAN+U single point with band energies, 5 runs (spin-polarised): from 17 s (40 atoms, 18 k-points, bands at 1 k-point) to 14 min (120 atoms, 15 k-points, bands at 22 k-points, cell with vacuum) on 16 vCPUs (AMD EPYC), summing to 41 min.", "HSE06 single point with band energies (40 atoms, 18 k-points, bands at 5 k-points, spin-polarised): 82 s on 32 vCPUs (AMD EPYC).", "HSE06 single point, 4 runs (80 atoms, spin-polarised, cell with vacuum): from 41 min (3 k-points) to 97 min (4 k-points) on 32 vCPUs (AMD EPYC), summing to 4.7 h.", "Together these used 185 vCPU-hours.", "These runs were for 4 cuts of its faces together."]}}